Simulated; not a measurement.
{"formula": "RbTlRe2O8", "space_group": "P-3m1", "property": "effective masses", "method": {"name": "r²SCAN+rVV10 without spin–orbit coupling or phonons, as the bare bands' conductivity masses, averaged over each edge's carriers at 300 K", "program": "The DFT code and BoltzTraP2 26.3.1", "known_error": "We have no test on bands as narrow as its holes', whose masses depend strongly on the functional, and whose real carriers often hop as small polarons, while in our tests the electrons' masses of 12 semiconductors were 8% off HSE06's."}, "notes": ["A carrier's mass is the harmonic mean over directions.", "The distance to the next band is the least at one k-point, among the states within 0.1 eV of the edge.", "Spin–orbit coupling on its heavy atoms can change the masses markedly.", "Values are capped at 50 mₑ. A heavier mass is only rough, and the interpolation's noise can make it far too light.", "The remaining notes are on the crystal's structure and ground state.", "The gap in r²SCAN+rVV10 is typically 20 to 30% too narrow, by our tests."], "caution": "Some of these results are doubtful; see the notes after them.", "values": {"electron_mass_mₑ": 2.3, "electron_masses_by_direction_mₑ": {"in the ab plane": 2.4, "along c": 2.2}, "electron_density_of_states_mass_mₑ": 4.3, "effective_density_of_conduction_states_at_300_K_per_cm3": 2.3e+20, "conduction_bottom_at": "L", "distance_to_the_next_conduction_band_eV": 0.07, "hole_mass_mₑ": 3.6, "hole_masses_by_direction_mₑ": {"in the ab plane": 2.4, "along c": "over 50"}, "hole_density_of_states_mass_mₑ": 7.7, "effective_density_of_valence_states_at_300_K_per_cm3": 5.4e+20, "valence_top_at": "K", "distance_to_the_next_valence_band_eV": 0.8}, "structure": {"cell": {"a": 6.094, "c": 8.482}, "sites": [["Rb", "1a", 0, 0, 0], ["Tl", "1b", 0, 0, 0.5], ["Re", "2d", "1/3", "2/3", 0.1911], ["O", "2d", "1/3", "2/3", 0.9874], ["O", "6i", 0.1786, 0.8214, 0.2585]], "relaxed_in": "r²SCAN+rVV10", "starting_structure": "a calculated one from the Alexandria database"}, "ground_state": {"method": "r²SCAN+rVV10", "program": "dft", "energy_above_hull_meV_per_atom": 76, "magnetic_order": "none"}, "notes_on_the_results": {"notes": ["Holes, whose edge lies at K: 2.40 mₑ in the ab plane and 270 along c, with a harmonic mean of 3.58. Their density-of-states mass, with all bands and valleys, is 7.71 mₑ. At the edge's own wavevector, the next band lies 0.99 eV lower. Among the states within 0.1 eV of the edge, that vertical distance falls to about 0.80 eV.", "HSE06 puts the valence top at H, so the holes' masses may differ from these.", "The remaining notes are on the crystal's structure and ground state.", "The crystal lies 76 meV per atom above another structure of this formula, one from our own calculations in space group I-4."]}, "run_times": {"this_property": ["r²SCAN+rVV10 single point with band energies, 2 runs (12 atoms, 36 k-points): 12 s (bands at 15 k-points) and 15 s (bands at 31 k-points) on 4 vCPUs (Intel Xeon).", "r²SCAN+rVV10 single point with band energies, 3 runs (12 atoms, 36 k-points): from 16 s (bands at 148 k-points) to 19 s (bands at 320 k-points) on 16 vCPUs (Intel Xeon), summing to 51 s.", "BoltzTraP2, band interpolation and Boltzmann transport (12 atoms, 5 bands, 154 irreducible k-points): 5 s on 4 vCPUs (AMD EPYC).", "Together these used 16 vCPU-minutes."]}}